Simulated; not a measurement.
{"property": "core-level binding energies and their shifts (XPS)", "surface": "bare Mo(110)", "species": "Co(CO)3(NO) (tricarbonyl(nitrosyl)cobalt), adsorbed whole. Its Co is bonded to 3 Mo of the surface; its N is bonded to 3 Mo of the surface; 1 of its O is bonded to 1 Mo of the surface; 2 of its C are each bonded to 3 Mo of the surface; 2 of its O are each bonded to 2 Mo of the surface.", "structure_from": "r²SCAN+rVV10 in our DFT code relaxed it, after a search with a learned potential. It's the lowest structure found in which the adsorbate stays whole, and its reactions, which may lead lower, weren't searched for. In that functional it lies at -5.94 eV from the clean slab and the free adsorbate.", "series": ["Core levels after adsorption of compounds of Co on bare Mo(110), changing the ligands", "Core levels after adsorption of Co(CO)3(NO) on the close-packed faces of bare metals, changing the metal", "Core levels after adsorption of Co(CO)3(NO) on the metals, nitrides and oxides that meet in selective deposition, changing the surface"], "slab": "The slab was cut from the bulk crystal, with 4 atomic layers. The lowest 2 are held at the bulk's places. Here its cell has 64 Mo, Co, 3 C, 4 O and N in all, on 1.12 nm², which makes 0.89 of the added species per nm².", "definition": "A binding energy is the energy that takes one electron out of that atom's core shell, with the other electrons relaxed and the nuclei held, as in the main line of an X-ray photoelectron spectrum (XPS). It counts from the Fermi level. For a shift from a gas, the clean face's work function is added. A shift is this line less the other, so that a positive one is a higher binding energy. Its initial-state part is the change in the depth of the shell's Kohn–Sham level without a hole, and its final-state part is the rest, which is negative where the hole is better screened. Satellites, multiplets and vibrations are left out.", "method": "Plane-wave PAW DFT in VASP 6.6.1, in r²SCAN, RPBE and PBEsol, all on that one structure, with a cutoff of 450 eV, real-space projectors, Gaussian smearing of 0.15 eV, a Γ-centred 3×3 mesh, and the Coulomb kernel cut off across the vacuum. The PAW files are Mo_sv, Co, C, O and N_GW. Each energy is the difference of two self-consistent total energies, with and without the hole (ΔSCF). The hole is spherical and has no spin, and the rest of the core is frozen. The runs have no spin. The electron goes to the Fermi level. Our own classical correction, for a charge and its mirror image with the calculated dipole, takes out the repulsion of the hole's periodic images. Charges are Bader's, from critic2, and count the hole's own. They're only a rough guide to a shift, since a hole makes its atom's basin swell, and the border between two atoms of one element moves easily. So a species' gain of Bader electrons overstates what the hole draws from the slab, most of all where its atom is bonded to the surface. A bond here is a distance within about 0.4 Å of the sum of two covalent radii.", "scale": "The calculation gives only differences, so each functional is made to match one measured line of each element, which no shift depends on: Co 2p3/2 at 778.06 eV from the Fermi level in CoTe₂ (as given by Shelke et al., 2025); O 1s at 539.9 eV in H2O gas (as given by Ozaki et al., 2016); N 1s at 405.52 eV in NH3 gas (as given by Jana and Herbert, 2023); C 1s at 290.84 eV in CH4 gas (as given by Wang and Chong, 2025); Mo 3d5/2 at 227.9 eV from the Fermi level in molybdenum (as given by the X-Ray Data Booklet).", "known_errors": "Our lab check was on faces of metals, clean and with atoms or small molecules. r²SCAN missed 19 measured shifts of the substrate's own top atoms by 0.07 eV on average, or 20% of their mean size (RPBE by 0.06 eV and PBEsol by 0.06 eV), and by 0.1 at most, and had the right sign in 15 of the 15 of 0.2 eV or more. It missed 34 binding energies by 0.20 eV on average, or 0.05% (RPBE by 0.26 eV and PBEsol by 0.27 eV), and by 0.7 at most. In a change of those from one species or surface to another it missed by 0.29 eV, or 23% of the changes' mean size. That met our own marks. It had no case like this one, with such a species on this sort of substrate, so these values' errors may be larger. A transition metal's own line in a compound is less sure: r²SCAN missed 6 measured shifts of Ti, Cr, Fe and Co between gases by 0.45 eV on average, or 18% (HSE06 by 0.30 eV). The scale of Co is set in a metallic crystal, and carries over to other materials less well. On such scales r²SCAN's binding energies of gases were off from measurements by -0.1 to +0.1 eV for Sn, -1.2 to -0.3 eV for Ti, -1.1 to -0.3 eV for Cr, +0.3 to +0.4 eV for Fe and +0.2 to +0.9 eV for Co (at most 0.3%), and no other element was tested. A distance between such a line and another element's has that error too, and shifts between like compounds should be surer. On the molecules by which we chose the PAW files, r²SCAN's shifts differed on average from those of all-electron PySCF, whose whole core relaxes, by 0.04 eV for Co (5%; 2 molecules; 0.17 eV in the final-state part alone), 0.03 eV for O (2%; 8 molecules; 0.05 eV in the final-state part alone), 0.04 eV for N (1%; 8 molecules; 0.02 eV in the final-state part alone), 0.05 eV for C (1%; 10 molecules; 0.03 eV in the final-state part alone) and 0.17 eV for Mo (3%; 4 molecules; 0.04 eV in the final-state part alone). In tests on Al, Cu or Ru, a line moved by 0.02 eV on average and 0.07 at most with the holes twice as far apart, at the same coverage (6 holes, in PBEsol); by 0.01 eV on average and 0.02 at most with a finer k-mesh (6 holes, in PBEsol); by 0.04 eV on average and 0.14 at most with a cutoff of 600 eV and exact projectors (6 holes, in r²SCAN). At the top of a tall species the holes' distance moved one by 0.11 eV. No thicker slab of a metal was tested. No shift of a surface species from a free molecule was checked against measurements, and such a one also has the error of the face's vacuum level. The lines are for this coverage, and include the field of the species in the other cells. In three PBEsol tests outside metals, a quarter of the coverage moved a line by 0.14 to 0.37 eV, or 14 to 27% of the species' change to the vacuum level. A line also depends on its structure: bonds 0.02 Å shorter moved one molecule's Hf 4f by 0.22 eV.", "not_calculated": "The lines of 1 further sort of atom in or beside the species.", "substrate": {"about": "Its own lines are of a hole in a supercell of 64 atoms of the bulk crystal, at the slab's calculated lattice. The scales' crystals have lattices of their own, so even a pure metal's line can differ a little from the one that sets its scale.", "binding_energy_eV": {"Mo 3d5/2": {"r²SCAN": 227.9, "RPBE": 227.9, "PBEsol": 227.9}}, "clean_face's_work_function_eV": {"r²SCAN": 4.63, "RPBE": 4.45, "PBEsol": 4.74}, "work_function_with_the_species_in_r²SCAN_eV": 5.2}, "lines": [{"line": "Co 2p3/2", "atom": "Co1", "which_is": "Co in Co(CO)3(NO), bonded to 3 C and N, and to 3 Mo of the surface", "atoms_like_it_with_itself": 1, "bond_lengths_ang": {"C": [1.76, 1.84, 1.84], "N": [1.88], "surface Mo": [2.56, 2.62, 2.62]}, "height_over_the_clean_face's_outermost_heavy_atom_ang": 2.0, "binding_energy_eV": {"r²SCAN": 779.21, "RPBE": 779.26, "PBEsol": 779.27}, "shifts": [{"from": "free Co(CO)3(NO)'s Co bonded to N and 3 C", "eV": {"r²SCAN": -3.92, "RPBE": -3.87, "PBEsol": -3.68}, "initial-state_part_in_r²SCAN_eV": -0.95, "final-state_part_in_r²SCAN_eV": -2.97}], "in_r²SCAN": {"bader_charge_without_and_with_the_hole_e": [0.53, 0.38], "species'_gain_of_bader_electrons_with_the_hole": 0.95, "correction_for_the_hole's_images_already_included_eV": 0.0}}, {"line": "O 1s", "atom": "O2", "which_is": "O in Co(CO)3(NO), bonded to C, and to 2 Mo of the surface", "atoms_like_it_with_itself": 2, "bond_lengths_ang": {"C": [1.33], "surface Mo": [2.18, 2.28]}, "height_over_the_clean_face's_outermost_heavy_atom_ang": 1.8, "binding_energy_eV": {"r²SCAN": 531.32, "RPBE": 531.36, "PBEsol": 531.54}, "shifts": [{"from": "free Co(CO)3(NO)'s O bonded to C", "eV": {"r²SCAN": -4.14, "RPBE": -4.05, "PBEsol": -3.81}, "initial-state_part_in_r²SCAN_eV": -0.74, "final-state_part_in_r²SCAN_eV": -3.4}], "in_r²SCAN": {"bader_charge_without_and_with_the_hole_e": [-1.17, -0.77], "species'_gain_of_bader_electrons_with_the_hole": 0.8, "correction_for_the_hole's_images_already_included_eV": 0.0}}, {"line": "N 1s", "atom": "N3", "which_is": "N in Co(CO)3(NO), bonded to O and Co, and to 3 Mo of the surface", "atoms_like_it_with_itself": 1, "bond_lengths_ang": {"O": [1.36], "Co": [1.88], "surface Mo": [2.1, 2.17, 2.18]}, "height_over_the_clean_face's_outermost_heavy_atom_ang": 1.5, "binding_energy_eV": {"r²SCAN": 398.88, "RPBE": 398.97, "PBEsol": 399.21}, "shifts": [{"from": "free Co(CO)3(NO)'s N bonded to O and Co", "eV": {"r²SCAN": -5.0, "RPBE": -4.82, "PBEsol": -4.63}, "initial-state_part_in_r²SCAN_eV": -2.05, "final-state_part_in_r²SCAN_eV": -2.95}], "in_r²SCAN": {"bader_charge_without_and_with_the_hole_e": [-0.7, -0.77], "species'_gain_of_bader_electrons_with_the_hole": 0.9, "correction_for_the_hole's_images_already_included_eV": 0.0}}, {"line": "C 1s", "atom": "C4", "which_is": "C in Co(CO)3(NO), bonded to O and Co, and to 3 Mo of the surface", "atoms_like_it_with_itself": 2, "bond_lengths_ang": {"O": [1.33], "Co": [1.84], "surface Mo": [2.2, 2.25, 2.28]}, "height_over_the_clean_face's_outermost_heavy_atom_ang": 1.4, "binding_energy_eV": {"r²SCAN": 284.72, "RPBE": 284.78, "PBEsol": 284.99}, "shifts": [{"from": "free Co(CO)3(NO)'s C bonded to O and Co", "eV": {"r²SCAN": -4.52, "RPBE": -4.29, "PBEsol": -4.12}, "initial-state_part_in_r²SCAN_eV": -0.62, "final-state_part_in_r²SCAN_eV": -3.9}], "in_r²SCAN": {"bader_charge_without_and_with_the_hole_e": [-0.01, -0.6], "species'_gain_of_bader_electrons_with_the_hole": 1.05, "correction_for_the_hole's_images_already_included_eV": 0.0}}, {"line": "O 1s", "atom": "O5", "which_is": "O in Co(CO)3(NO), bonded to N, and to Mo of the surface", "atoms_like_it_with_itself": 1, "bond_lengths_ang": {"N": [1.36], "surface Mo": [2.06]}, "height_over_the_clean_face's_outermost_heavy_atom_ang": 2.1, "binding_energy_eV": {"r²SCAN": 530.52, "RPBE": 530.61, "PBEsol": 530.76}, "shifts": [{"from": "free Co(CO)3(NO)'s O bonded to N", "eV": {"r²SCAN": -5.1, "RPBE": -5.07, "PBEsol": -4.89}, "initial-state_part_in_r²SCAN_eV": -2.24, "final-state_part_in_r²SCAN_eV": -2.86}], "in_r²SCAN": {"bader_charge_without_and_with_the_hole_e": [-0.61, -0.46], "species'_gain_of_bader_electrons_with_the_hole": 0.81, "correction_for_the_hole's_images_already_included_eV": 0.0}}, {"line": "O 1s", "atom": "O6", "which_is": "O in Co(CO)3(NO), bonded to C", "atoms_like_it_with_itself": 1, "bond_lengths_ang": {"C": [1.14]}, "height_over_the_clean_face's_outermost_heavy_atom_ang": 4.9, "doubt": "The hole draws much of an electron from the slab, although it lies over 4 Å above the surface. That state may be weak in a spectrum, whose main line would then lie higher.", "binding_energy_eV": {"r²SCAN": 532.43, "RPBE": 532.37, "PBEsol": 532.45}, "shifts": [{"from": "free Co(CO)3(NO)'s O bonded to C", "eV": {"r²SCAN": -3.02, "RPBE": -3.04, "PBEsol": -2.9}, "initial-state_part_in_r²SCAN_eV": -0.61, "final-state_part_in_r²SCAN_eV": -2.41}], "in_r²SCAN": {"bader_charge_without_and_with_the_hole_e": [-1.13, -0.72], "species'_gain_of_bader_electrons_with_the_hole": 0.86, "correction_for_the_hole's_images_already_included_eV": -0.05}}, {"line": "C 1s", "atom": "C7", "which_is": "C in Co(CO)3(NO), bonded to O and Co", "atoms_like_it_with_itself": 1, "bond_lengths_ang": {"O": [1.14], "Co": [1.76]}, "height_over_the_clean_face's_outermost_heavy_atom_ang": 3.8, "binding_energy_eV": {"r²SCAN": 285.87, "RPBE": 285.69, "PBEsol": 285.88}, "shifts": [{"from": "free Co(CO)3(NO)'s C bonded to O and Co", "eV": {"r²SCAN": -3.36, "RPBE": -3.38, "PBEsol": -3.23}, "initial-state_part_in_r²SCAN_eV": -0.67, "final-state_part_in_r²SCAN_eV": -2.69}], "in_r²SCAN": {"bader_charge_without_and_with_the_hole_e": [0.99, 0.35], "species'_gain_of_bader_electrons_with_the_hole": 0.92, "correction_for_the_hole's_images_already_included_eV": -0.01}}, {"line": "Mo 3d5/2", "atom": "Mo8", "which_is": "surface Mo bonded to 10 Mo, and to 2 C and Co of the species", "atoms_like_it_with_itself": 1, "bond_lengths_ang": {"Mo": "2.59 to 3.19", "species C": [2.19, 2.2], "species Co": [2.56]}, "height_over_the_clean_face's_outermost_heavy_atom_ang": -0.2, "binding_energy_eV": {"r²SCAN": 227.39, "RPBE": 227.41, "PBEsol": 227.4}, "shifts": [{"from": "the substrate's own line", "eV": {"r²SCAN": -0.51, "RPBE": -0.48, "PBEsol": -0.49}, "initial-state_part_in_r²SCAN_eV": -0.49, "final-state_part_in_r²SCAN_eV": -0.02}], "in_r²SCAN": {"bader_charge_without_and_with_the_hole_e": [0.31, -0.17], "correction_for_the_hole's_images_already_included_eV": 0.0}}, {"line": "Mo 3d5/2", "atom": "Mo9", "which_is": "surface Mo bonded to 10 Mo, and to N, C and Co of the species", "atoms_like_it_with_itself": 2, "bond_lengths_ang": {"Mo": "2.70 to 3.24", "species N": [2.18], "species C": [2.28], "species Co": [2.62]}, "height_over_the_clean_face's_outermost_heavy_atom_ang": 0.2, "binding_energy_eV": {"r²SCAN": 228.0, "RPBE": 227.97, "PBEsol": 227.97}, "shifts": [{"from": "the substrate's own line", "eV": {"r²SCAN": 0.1, "RPBE": 0.07, "PBEsol": 0.07}, "initial-state_part_in_r²SCAN_eV": 0.25, "final-state_part_in_r²SCAN_eV": -0.15}], "in_r²SCAN": {"bader_charge_without_and_with_the_hole_e": [0.51, 0.06], "correction_for_the_hole's_images_already_included_eV": 0.0}}, {"line": "Mo 3d5/2", "atom": "Mo10", "which_is": "surface Mo bonded to 10 Mo, and to O and C of the species", "atoms_like_it_with_itself": 2, "bond_lengths_ang": {"Mo": "2.65 to 3.19", "species O": [2.18], "species C": [2.25]}, "height_over_the_clean_face's_outermost_heavy_atom_ang": 0.0, "binding_energy_eV": {"r²SCAN": 227.85, "RPBE": 227.84, "PBEsol": 227.84}, "shifts": [{"from": "the substrate's own line", "eV": {"r²SCAN": -0.05, "RPBE": -0.06, "PBEsol": -0.06}, "initial-state_part_in_r²SCAN_eV": 0.05, "final-state_part_in_r²SCAN_eV": -0.1}], "in_r²SCAN": {"bader_charge_without_and_with_the_hole_e": [0.29, -0.15], "correction_for_the_hole's_images_already_included_eV": 0.0}}, {"line": "Mo 3d5/2", "atom": "Mo11", "which_is": "surface Mo bonded to 10 Mo, and to O and N of the species", "atoms_like_it_with_itself": 1, "bond_lengths_ang": {"Mo": "2.64 to 3.16", "species O": [2.06], "species N": [2.1]}, "height_over_the_clean_face's_outermost_heavy_atom_ang": 0.1, "binding_energy_eV": {"r²SCAN": 227.95, "RPBE": 227.93, "PBEsol": 227.92}, "shifts": [{"from": "the substrate's own line", "eV": {"r²SCAN": 0.05, "RPBE": 0.03, "PBEsol": 0.03}, "initial-state_part_in_r²SCAN_eV": 0.16, "final-state_part_in_r²SCAN_eV": -0.11}], "in_r²SCAN": {"bader_charge_without_and_with_the_hole_e": [0.46, 0.0], "correction_for_the_hole's_images_already_included_eV": 0.0}}], "agreement_of_the_functionals": {"shifts_whose_sign_they_agree_on": 8, "shifts_whose_sign_they_disagree_on": 0, "other_shifts_within_0.1_eV_of_zero_in_one_or_more": 3, "their_mean_span": "0.18 eV, or 7% of the shifts' mean size"}, "clean_face's_top_atoms'_binding_energies_in_r²SCAN_eV": ["Mo bonded to 10 Mo, 0.0 Å deep: 227.71", "Mo bonded to 14 Mo, 2.1 Å deep: 228.03"], "structure": {"about": "In Å, with z along the outward normal. The atoms with lines are numbered, and the rest of the species and the slab's nearest atoms follow.", "cell_ang": [[10.891, 0.0, 0.0], [-3.63, 10.268, 0.0], [0.0, 0.0, 22.0]], "atoms": ["Co1 0.00 0.00 0.00", "O2 2.88 0.67 -0.27", "N3 -1.47 1.04 -0.57", "C4 1.60 0.67 -0.61", "O5 -2.46 1.74 0.05", "O6 0.44 -0.35 2.84", "C7 0.24 -0.19 1.73", "Mo8 1.06 -0.75 -2.21", "Mo9 -1.74 -0.71 -1.82", "Mo10 -0.89 -3.27 -2.04", "Mo11 -2.74 1.94 -1.97", "C -0.09 -1.73 -0.62", "O 0.33 -2.93 -0.27", "Mo 0.09 1.88 -1.82", "Mo 2.79 1.93 -2.04", "Mo 1.87 -3.29 -1.92", "Mo 3.73 -0.66 -1.92", "Mo 0.02 -2.00 -4.22", "Mo 1.89 0.65 -4.22", "Mo -5.38 1.89 -2.06", "Mo -3.58 4.44 -2.06", "Mo -3.55 -3.23 -2.06", "Mo -1.78 -4.55 -4.21", "Mo -1.72 3.16 -4.18", "Mo -3.55 0.58 -4.18", "Mo -4.49 -0.68 -2.07", "Mo -0.86 0.61 -4.13", "Mo -2.67 -1.98 -4.19", "Mo 2.81 -1.98 -4.18", "Mo -4.47 3.16 -4.18", "Mo 0.95 -4.53 -4.17", "Mo -2.67 -5.81 -2.09", "Mo -0.85 4.46 -2.07"]}, "run_times": ["the ground state of a slab in VASP, in PBEsol and then RPBE and then r²SCAN (73 atoms): 2,538 s on 16 vCPUs (Intel Xeon).", "a core hole of a slab in VASP, in PBEsol and then RPBE and then r²SCAN, 11 runs (73 atoms): 2,152 to 5,573 s each on 16 vCPUs (AMD EPYC, Intel Xeon)."]}